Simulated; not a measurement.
{"formula": "Ag2RuBr4F2", "space_group": "C2/m", "property": "Bader charges", "method": {"name": "r²SCAN+rVV10, with Bader's analysis of the density", "program": "our DFT code", "known_error": "In our tests on over 100 crystals, our DFT code's and VASP's mean charges of an element differed by 0.01 e in the median, and by about 0.3 e at most, in perchlorates, where our DFT code's match a calculation with all the electrons."}, "notes": ["A Bader charge is not an oxidation state: in a salt it's usually smaller, and in an alloy it also counts how the atoms share the space.", "Our own script averages the atoms' charges, and gives any maximum of the density on a bond between two like atoms of a non-metal or metalloid to those atoms.", "The remaining notes are on the crystal's structure and ground state.", "Without a U, the gap in r²SCAN+rVV10 of a compound with moments on an open d shell can be several times too narrow.", "r²SCAN+rVV10 can choose the wrong magnetic order, or give one to a crystal that really has none."], "caution": "The crystal's structure or ground state is in some doubt; see the notes after the results.", "values": {"mean_charges_e": {"Ag": 0.57, "Ru": 1.5, "Br": -0.35, "F": -0.62}, "mean_basin_volumes_Å3": {"Ag": 21.2, "Ru": 12.4, "Br": 28.3, "F": 13.5}}, "structure": {"cell": {"a": 9.799, "b": 7.372, "c": 5.397, "beta": 92.33}, "sites": [["Ag", "4i", 0.3629, 0, 1.129], ["Ru", "2a", 0, 0, 0], ["Br", "8j", 0.1239, 0.238, 0.2468], ["F", "4i", 0.1375, 0, 0.768]], "relaxed_in": "r²SCAN+rVV10", "starting_structure": "a calculated one from the Alexandria database"}, "ground_state": {"method": "r²SCAN+rVV10", "program": "our DFT code", "energy_above_hull_meV_per_atom": 71, "magnetic_order": "antiferromagnetic"}, "notes_on_the_results": {"notes": ["The remaining notes are on the crystal's structure and ground state.", "The crystal's relaxation moved far from the starting structure.", "The ground state leaves out spin–orbit coupling, which is strong on Ru, and can change or remove the moments, and with them the order and any gap."]}, "run_times": {"this_property": ["Our DFT code, r²SCAN+rVV10 single point with Bader charges (18 atoms, 96 k-points, spin-polarised): 69 s on 16 vCPUs (Intel Xeon)."]}}